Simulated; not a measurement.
{"formula": "NaV3Br8", "space_group": "R-3m", "property": "plasma frequency and Fermi velocity", "method": {"name": "r²SCAN+U+rVV10 (U = 1 eV on V)", "program": "The DFT code and BoltzTraP2 26.3.1", "known_error": "In our tests on 28 metals, its plasma frequencies missed the measured ones by 13% in the median and were mostly too high, most of all in the magnets Fe and FeSn, at 1.7 and 2.6 times the measured."}, "notes": ["BoltzTraP2 interpolated the bands from 3614 irreducible k-points. The sums over the Fermi surface are at 300 K, without spin–orbit coupling. The plasma frequency is Drude's, unscreened. All electrons are taken to have one mean free path λ, which isn't calculated. Correlations that make electrons heavier are left out.", "These figures depend on the U, and this method can leave a real Mott insulator metallic.", "These are the figures of the magnetic order that is given, and can change much with that order.", "The remaining notes are on the crystal's structure and ground state.", "r²SCAN+U+rVV10 can choose the wrong magnetic order, or give one to a crystal that really has none."], "caution": "The crystal's structure or ground state is in some doubt; see the notes after the results.", "values": {"plasma_frequency_eV": 0.47, "rms_fermi_velocity_1e5_m_per_s": 0.88, "resistivity_times_mean_free_path_1e-16_ohm_m2": 210, "lowest_plasma_frequency_eV": 0.47, "highest_plasma_frequency_eV": 0.48, "resistivity_times_mean_free_path_along_best_axis_1e-16_ohm_m2": 189, "resistivity_times_mean_free_path_along_worst_axis_1e-16_ohm_m2": 221, "spin_polarisation_of_current_percent": 100}, "structure": {"cell": {"a": 7.708, "c": 18.429}, "sites": [["Na", "3a", 0, 0, 0], ["V", "9e", 0.5, 0, 0], ["Br", "6c", 0, 0, 0.2528], ["Br", "18h", 0.1554, 0.8446, 0.5872]], "relaxed_in": "r²SCAN+U+rVV10 (U = 1 eV on V)", "starting_structure": "a guess, made by putting other elements into another crystal's structure, and relaxing or resizing it with learned potentials"}, "ground_state": {"method": "r²SCAN+U+rVV10", "program": "dft", "energy_above_hull_meV_per_atom": 21, "magnetic_order": "ferromagnetic"}, "notes_on_the_results": {"notes": ["The plasma frequency is 0.47 eV in the ab plane and 0.48 along c, with a root mean square of 0.47.", "The resistivity times λ is 221 × 10⁻¹⁶ Ω m² in the ab plane and 189 along c, with a harmonic mean of 210.", "The mean plasma frequency is 0.47 eV for the majority spin and 0.00 eV for the minority spin, which add in squares. In these sums the two spins have 0.29 and 0.00 states per eV and atom. With one relaxation time, the current's spin polarisation is 100%, in favour of the majority spin.", "The remaining notes are on the crystal's structure and ground state.", "The crystal's relaxation began in space group C2/m with 12 atoms in the primitive cell, and ended within 0.03 Å of the higher symmetry of space group R-3m.", "The ground state's Fermi level lies about 0.2 eV below a gap of about 2.1 eV, with 1 hole between them for every 12 atoms.", "The crystal comes out as a metal with its U, which suits insulators: a U favours moments, and an order of charges or orbitals that would open a gap can be missed."]}, "run_times": {"this_property": ["r²SCAN+U+rVV10 single point with band energies, 16 runs (12 atoms, 384 k-points, spin-polarised): from 34 s (bands at 68 k-points) to 2.4 min (bands at 603 k-points) on 16 vCPUs, summing to 22 min.", "BoltzTraP2, band interpolation and Boltzmann transport, 4 runs (12 atoms, 4 bands): from 2 s (68 irreducible k-points) to 6 s (1,305 irreducible k-points) on 4 vCPUs (AMD EPYC), summing to 13 s.", "BoltzTraP2, band interpolation and Boltzmann transport (12 atoms, 4 bands, 3,614 irreducible k-points): 34 s on 32 vCPUs (AMD EPYC).", "Together these used 6.1 vCPU-hours."]}}